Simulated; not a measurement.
{"material": "amorphous Al₇₂Zr₂₈ oxide", "nominal_atomic_percent": {"Al": 27.27, "O": 62.12, "Zr": 10.61}, "how_its_cells_were_made": "The learned potential PET-MAD-S 1.6 cooled 6 melts of about 102 atoms (starting temperature 3500 to 4200 K) at 76 to 93 K/ps, with its pressure corrected to DFT's, to 45% of their starting temperature, and then to 300 K in a few ps. VASP, in r²SCAN+rVV10 without spin, then relaxed each glass's atoms and volume at 0 K. Springs kept the hot anions from pairing. So fast a quench leaves more disorder than a real glass has, and the composition may really crystallise or unmix.", "cell": "Number 5 of 6. One cell's values scatter about the glass's.", "atoms_in_the_cell": {"Al": 28, "O": 62, "Zr": 10}, "structure": {"method": "A learned potential's quench, last relaxed in r²SCAN+rVV10 by our DFT code.", "cubic_cell_side_angstrom": 10.396, "positions_angstrom": {"Al": [[1.63, 9.7, 7.74], [7.93, 3.05, 7.22], [5.66, 3.64, 9.3], [9.74, 5.38, 5.42], [0.1, 2.74, 0.65], [6.69, 6.28, 1.26], [7.24, 1.91, 4.5], [2.71, 9.04, 3.1], [5.46, 0.41, 9.46], [2.55, 3.62, 2.35], [6.93, 6.26, 4.35], [5.68, 9.04, 3.91], [3.54, 9.21, 0.19], [1.57, 6.8, 1.27], [3.32, 0.05, 5.32], [9.11, 5.18, 2.25], [5.56, 3.6, 2.09], [2.02, 6.85, 8.67], [5.87, 0.1, 6.22], [10.21, 2.97, 3.59], [0.12, 4.49, 8.08], [8.17, 3.77, 0.0], [4.97, 2.81, 6.76], [1.46, 7.56, 5.57], [5.63, 7.57, 8.91], [4.05, 5.77, 0.43], [4.71, 1.01, 2.31], [2.02, 4.02, 5.53]], "O": [[1.94, 7.34, 2.95], [9.2, 9.73, 2.85], [5.65, 6.37, 10.2], [4.01, 2.73, 2.01], [3.78, 6.83, 8.32], [7.56, 7.94, 9.02], [7.15, 0.45, 10.16], [9.06, 3.5, 1.64], [0.95, 5.28, 6.18], [9.37, 9.2, 10.32], [1.65, 2.06, 10.22], [2.98, 6.58, 5.42], [6.17, 2.35, 3.17], [4.96, 9.06, 9.48], [7.08, 8.0, 4.3], [7.4, 3.38, 8.84], [2.13, 9.55, 1.45], [10.05, 7.33, 5.23], [2.18, 9.05, 4.81], [10.21, 6.37, 1.55], [9.71, 1.15, 0.66], [6.41, 3.48, 0.58], [1.5, 7.98, 7.33], [8.43, 9.01, 6.84], [3.43, 3.8, 6.58], [3.26, 7.38, 0.54], [6.67, 2.75, 6.01], [3.57, 0.29, 3.49], [8.7, 1.47, 7.39], [7.13, 0.18, 4.98], [4.38, 8.13, 3.09], [4.05, 4.27, 9.89], [1.72, 5.08, 8.79], [5.51, 4.37, 7.63], [5.3, 5.78, 4.74], [6.36, 0.11, 7.86], [9.89, 4.72, 3.8], [1.12, 2.95, 7.63], [2.43, 9.74, 9.29], [0.95, 7.4, 10.02], [2.54, 5.21, 1.49], [4.58, 1.31, 5.91], [1.0, 2.86, 2.24], [9.33, 3.97, 6.74], [8.95, 2.12, 4.41], [9.52, 6.18, 8.33], [5.08, 5.38, 2.0], [0.13, 0.02, 8.37], [2.2, 0.54, 6.66], [7.47, 5.62, 2.82], [7.5, 7.87, 1.28], [10.33, 10.25, 5.49], [1.02, 2.69, 4.92], [9.87, 3.74, 9.67], [8.08, 5.52, 0.4], [4.42, 0.43, 0.62], [7.99, 5.78, 5.63], [6.12, 10.17, 2.56], [6.05, 7.07, 7.23], [4.83, 9.29, 5.49], [2.79, 4.35, 3.94], [4.74, 2.11, 8.64]], "Zr": [[4.49, 5.85, 6.69], [8.36, 10.19, 8.55], [9.26, 7.13, 10.21], [8.95, 9.18, 4.72], [0.77, 10.33, 0.08], [2.67, 3.11, 8.87], [3.61, 6.23, 3.49], [8.09, 7.13, 7.2], [7.84, 9.82, 1.44], [0.13, 1.56, 6.4]]}}, "density": {"method": "The volume that VASP's r²SCAN+rVV10 gave after the learned potential's quench.", "known_error": "It was 4% from the measured density (root mean square) in 45 oxide glasses and dense films.", "g_per_cm3": 3.93}, "thermal_conductivity": {"method": "Calculated by the harmonic theory of Allen and Feldman, in r²SCAN+rVV10 without spin, by our plane-wave PAW DFT code. That relaxed the cell's atoms again at its volume, to 0.003 eV/Å, and found its force constants by perturbation theory, at 500 eV and Γ. They were interpolated to 4×4×4 wavevectors, with the long-ranged forces of the Born charges. A mode's diffusivity sums its couplings to the others by the heat flux, and we gave that sum's delta function a Gaussian's standard deviation of 1.4 meV, which is four spacings of the lower half of the modes. The modes have Bose–Einstein statistics, and the structure is frozen at every temperature. Anharmonicity, the long free paths of sound waves, any electrons' heat and a film's interfaces are left out.", "known_error": "It usually reads low, and it failed its check on films. For about 55 bulk oxide glasses at room temperature, it gave a median 0.8 of the measured value, and 0.65 to 1.1 for eight in ten. About a quarter of those were measured as diffusivities, which we multiplied by our own heat capacities. For 19 oxide and nitride films the median was 0.8 too, but that range was 0.5 to 1.6, and it predicted the changes between one laboratory's films no better than assuming none. In–Zn and In–Ga–Zn oxides read 0.45 to 0.75, and no oxide of Hf or Zr could be checked. Other temperatures are nearly unchecked, and the cold values can be much lower still, as Si₃N₄'s was at 100 K.", "at_300_k_w_per_m_k": 1.26, "along_x_y_and_z_at_300_k_w_per_m_k": [1.33, 1.09, 1.37], "by_temperature_w_per_m_k": {"100 K": 0.504, "150 K": 0.778, "200 K": 0.99, "250 K": 1.15, "300 K": 1.26, "400 K": 1.41, "500 K": 1.5, "600 K": 1.55}}, "dielectric_response": {"method": "Perturbation theory in r²SCAN+rVV10 by our DFT code, on a shifted 2×2×2 mesh, with the ions' part from the harmonic modes at Γ. One soft mode can dominate that part in a cell.", "known_error": "These weren't themselves checked against measurements. In 356 oxide cells both constants were a median 2% above those of a method in VASP, whose static constant erred by about 25% against measured oxides. That one was 1.6 to 1.8 times too high for five of nine films with much La or Zr, and only 0.4 to 0.6 of the four highest measured constants, those of Nb₂O₅, SrTa₂O₆, LaLuO₃ and a bismuth borate.", "electronic_dielectric_constant": 3.37, "static_dielectric_constant": 14.4, "mean_born_charges_e": {"Al": 2.88, "O": -2.06, "Zr": 4.74}}, "run_times": ["r²SCAN+rVV10 relaxation, perturbation theory with a field and Allen–Feldman sums in our DFT code (100 atoms): 339 s on 16 vCPUs (AMD EPYC)."]}